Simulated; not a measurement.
{"material": "TiNi₃ on AlGaN₂(000-1)", "family": "contacts to nitride semiconductors", "design": {"semiconductor": "AlGaN2", "face": "(000-1)", "contact": "TiNi3"}, "name": "TiNi₃ on AlGaN₂(000-1)", "semiconductor": "AlGaN2", "semiconductor_face": "(000-1)", "contact": "TiNi3", "contact_structure": "relaxed from COD 1010452", "contact_space_group": "P6_3/mmc", "spin": "none, so any magnetic order is left out", "terminating_element": null, "segregated_element": null, "method": "Periodic cells of alternating semiconductor and contact, each with two interfaces and its own orientation of the contact, which takes the strain. The learned potential PET-MAD chose each cell's endings and arrangement. Our DFT code then relaxed all but the semiconductor's middle in r²SCAN (PAW, 480 eV). A barrier joins r²SCAN's Fermi level to the bulk's HSE06 band edges through the electrostatic potential in that middle, with spin–orbit coupling in the valence edge. It is the named face's, and the interface energy is the mean of that face's and the opposite one's. The interface energy is against the bulk semiconductor and the strained contact, whose strain energy is the learned potential's, at the chemical potentials given, which are in the middle of any range that is left free, and against the pure element for any added atoms. That with no reservoir has each cell at the potentials that favour it least, of those that the two crystals allow with the difference between the two mixed elements held as given. A relaxation has settled once its forces are under 0.12 eV/Å and the next step promises under 0.03 eV, or once they are under 0.35 eV/Å and two steps have gained under 0.03 eV.", "check_against_measurements": {"summary": "This method failed its comparison with measurements on such contacts. Against published electron barriers of 13 contacts on GaN and AlN, it was 1.16 eV off (root mean square), though studies of n-type and p-type layers differ by more than that among themselves. Within one study, the difference between two contacts was 1.00 eV off, which is worse than the 0.42 eV of predicting none. AlGaN₂, BN, most compounds and interface energies are unchecked. That comparison came before the search was made to favour stoichiometric faces, and a rerun of most of its cases was still worse than predicting none. The calculated gaps of GaN and AlN are 3.15 and 5.61 eV, against a measured 3.43 (Liu et al., MRS Proceedings) and 6.02 (Physical Review B 82, 075208, 2010). So these values are this method's, and aren't known to be a real contact's.", "properties": {}}, "notes": ["across this face the ordered alloy is a stack of pure planes, and each face is tried with only three of its four endings, so which parent compound's layer the contact meets, and a surplus of up to a plane, needn't be a preference", "on this polar face the barrier is rough, as the potential's slope in the semiconductor's middle is followed in a straight line to the face", "every interface is clean and at 0 K; the search lets the outer 3 to 4 Å of each crystal mix, which for a reactive metal can take up most or all of the contact, as that may be only 11 Å thick", "the search is short and can miss the lowest arrangement, and the barriers have no image lowering or band bending", "the k-mesh is shifted to leave out the zone's centre, so states at a band's very edge aren't sampled; a negative barrier means that the Fermi level lies in the band, and its size is rough", "VASP supplied the band edges' small steps from the k-mesh to the true extrema, and the spin–orbit shift", "the two mixed elements' chemical potentials differ as the energies of formation of AlN and GaN do, or as nearly as the contact allows", "in choosing the cells, any more or less N than a stoichiometric face has was priced at whichever end of the semiconductor's range of chemical potentials favours it least", "AlGaN₂ is an ordered crystal, which stands for the alloy with equal parts", "the search could add or remove outer atoms, so the element that meets the contact needn't be the one that usually ends this face"], "caution": "Some of these results are doubtful; see the notes after them.", "electron_barrier_eV": 2.52, "hole_barrier_eV": 1.66, "hse06_band_gap_eV": 4.18, "interface_energy_J_per_m2": 1.74, "interface_energy_with_no_reservoir_J_per_m2": 1.99, "values_are": "means over the cells", "cells_without_a_result": 0, "barrier_standard_error_eV": 0.27, "barrier_standard_error_is": "from the 0.27 eV by which such a contact's cells usually scatter", "chemical_potentials_against_the_elements_eV": {"Al": -2.6, "Ga": -0.65, "N": -0.65, "Ti": -0.94, "Ni": -0.31}, "cells": [{"contact_face": "(0001)", "contact_strains_percent": [-4.9, -4.9], "area_angstrom2": 60.0, "formula": "Al34Ga30N64Ni57Ti21", "electron_barrier_eV": 2.52, "hole_barrier_eV": 1.66, "interface_energy_J_per_m2": 1.74, "rough_electron_barrier_at_the_opposite_face_eV": 1.82, "k_mesh": [4, 4, 1], "largest_force_eV_per_angstrom": 0.095, "relaxation_settled": true, "thickest_mixed_layer_angstrom": 2.7, "contact_atoms": 78, "contact_atoms_over_3.6_angstrom_from_the_semiconductors": 44, "structure_from_the_learned_potential": {"lattice_angstrom": [[6.291, 5.448, 0.0], [-7.864, 2.724, 0.0], [0.638, 2.853, 38.141]], "species": ["Ni", "Ni", "Ni", "Ni", "Ni", "Ni", "Ti", "Ni", "Ni", "Ni", "Ti", "Ti", "Ga", "Ti", "Ni", "Ni", "Ni", "Ni", "Ni", "Ni", "Ga", "Ni", "Ni", "Ti", "Al", "Ti", "Al", "N", "Al", "Al", "Al", "Al", "N", "N", "N", "N", "N", "N", "Ga", "Ga", "Ga", "Ga", "Ga", "Ga", "Ga", "N", "N", "N", "N", "N", "N", "N", "Al", "Al", "Al", "Al", "Al", "Al", "Al", "N", "N", "N", "N", "N", "N", "N", "Ga", "Ga", "Ga", "Ga", "Ga", "Ga", "Ga", "N", "N", "N", "N", "N", "N", "N", "Al", "Al", "Al", "Al", "Al", "Al", "Al", "N", "N", "N", "N", "N", "N", "N", "Ga", "Ga", "Ga", "Ga", "Ga", "Ga", "Ga", "N", "N", "N", "N", "N", "N", "N", "Al", "Al", "Al", "Al", "Al", "Al", "Al", "N", "N", "N", "N", "N", "N", "N", "Ga", "Ga", "Ga", "Ga", "Ga", "Ga", "Ga", "N", "N", "N", "N", "N", "N", "N", "Al", "Al", "Al", "Al", "Al", "Al", "Al", "N", "N", "N", "N", "N", "N", "N", "Ni", "Ni", "Ti", "Ni", "Ni", "Ti", "Ti", "N", "Ti", "Ti", "Ni", "Ni", "Ni", "Ni", "Ni", "Ti", "Ni", "Ni", "Ni", "Ni", "Ti", "Ti", "Ti", "Ni", "Ni", "Ni", "Ni", "Ni", "Ni", "Ni", "Ni", "Ni", "Ni", "Ni", "Ni", "Ni", "Ni", "Ni", "Ni", "Ni", "Ni", "Ti", "Ti", "Ti", "Ni", "Ni", "Ni", "Ti", "Ti", "Ti", "Ni", "Ni", "Ni", "Ni", "Ni", "Ni"], "cartesian_positions_angstrom": [[3.242, 3.386, -15.2], [-2.99, 4.233, -15.198], [-2.182, 6.588, -15.184], [-1.475, 2.481, -15.178], [0.946, 2.949, -15.168], [0.153, 0.624, -15.167], [-5.341, 3.829, -15.118], [1.718, 5.154, -15.15], [-3.764, 2.021, -15.124], [0.121, 7.021, -15.115], [4.068, 5.653, -15.005], [-0.638, 4.746, -14.972], [-3.267, 5.615, -13.286], [-0.205, 2.071, -13.182], [3.05, 4.66, -12.926], [2.197, 2.464, -12.98], [-4.077, 3.327, -12.878], [0.682, 4.253, -12.84], [-2.493, 1.554, -12.813], [-0.915, 6.074, -12.822], [-6.439, 2.885, -12.803], [-1.764, 3.812, -12.823], [5.405, 5.168, -12.821], [1.521, 6.438, -13.062], [3.198, 5.494, -10.6], [-3.13, 5.439, -10.627], [-0.001, 5.382, -10.576], [1.57, 6.355, -10.011], [1.568, 2.742, -10.564], [-4.716, 2.749, -10.506], [-1.596, 2.724, -10.519], [6.268, 5.452, -10.459], [3.153, 3.653, -9.934], [-6.298, 3.639, -9.915], [-0.003, 3.604, -9.9], [-1.557, 6.342, -9.89], [-1.57, 0.926, -9.868], [-3.155, 3.638, -9.856], [0.004, 3.621, -7.933], [-6.292, 3.634, -7.933], [3.151, 3.634, -7.929], [-1.577, 0.914, -7.91], [-1.572, 6.347, -7.895], [-3.144, 3.638, -7.877], [1.572, 6.349, -7.973], [-4.723, 2.71, -7.296], [0.01, 5.444, -7.294], [3.134, 5.448, -7.294], [0.001, -0.002, -7.281], [1.582, 2.722, -7.286], [-3.15, 5.456, -7.264], [-1.569, 2.729, -7.265], [-4.72, 2.718, -5.382], [-3.147, 5.451, -5.362], [-1.569, 2.724, -5.367], [0.007, 5.446, -5.382], [0.003, 0.0, -5.375], [1.576, 2.723, -5.379], [3.142, 5.449, -5.382], [-6.289, 3.631, -4.818], [3.144, 3.634, -4.814], [-3.149, 3.63, -4.818], [-1.569, 6.354, -4.818], [-1.574, 0.904, -4.818], [0.004, 3.631, -4.816], [1.573, 6.355, -4.816], [-6.291, 3.632, -2.846], [3.145, 3.632, -2.846], [-3.145, 3.632, -2.846], [-1.573, 6.356, -2.846], [-1.573, 0.908, -2.846], [0.0, 3.632, -2.846], [1.573, 6.356, -2.846], [-4.718, 2.724, -2.178], [-3.145, 5.448, -2.178], [-1.573, 2.724, -2.178], [0.0, 5.448, -2.178], [0.0, 0.0, -2.178], [1.573, 2.724, -2.178], [3.145, 5.448, -2.178], [-4.718, 2.724, -0.286], [-3.145, 5.448, -0.286], [-1.573, 2.724, -0.286], [0.0, 5.448, -0.286], [0.0, 0.0, -0.286], [1.573, 2.724, -0.286], [3.145, 5.448, -0.286], [-6.291, 3.632, 0.286], [3.145, 3.632, 0.286], [-3.145, 3.632, 0.286], [-1.573, 6.356, 0.286], [-1.573, 0.908, 0.286], [0.0, 3.632, 0.286], [1.573, 6.356, 0.286], [-6.291, 3.632, 2.252], [3.145, 3.632, 2.252], [-3.145, 3.632, 2.252], [-1.573, 6.356, 2.252], [-1.573, 0.908, 2.252], [0.0, 3.632, 2.252], [1.573, 6.356, 2.252], [-4.718, 2.724, 2.919], [-3.145, 5.448, 2.919], [-1.573, 2.724, 2.919], [0.0, 5.448, 2.919], [0.0, 0.0, 2.919], [1.573, 2.724, 2.919], [3.145, 5.448, 2.919], [-4.716, 2.726, 4.811], [-3.145, 5.446, 4.811], [-1.573, 2.723, 4.813], [0.002, 5.447, 4.808], [-0.001, 0.002, 4.809], [1.573, 2.726, 4.81], [3.151, 5.448, 4.807], [-6.293, 3.633, 5.384], [3.146, 3.634, 5.388], [-3.144, 3.63, 5.398], [-1.572, 6.356, 5.38], [-1.574, 0.908, 5.403], [-0.002, 3.631, 5.393], [1.578, 6.354, 5.382], [1.589, 6.352, 7.332], [-1.575, 6.359, 7.331], [-6.3, 3.636, 7.339], [3.147, 3.637, 7.346], [-0.0, 3.633, 7.353], [-1.578, 0.906, 7.37], [-3.143, 3.63, 7.363], [0.008, 5.464, 7.992], [-4.734, 2.717, 7.995], [-3.143, 5.454, 8.005], [1.576, 2.728, 8.009], [-1.574, 8.164, 8.018], [3.142, 5.443, 8.055], [-1.566, 2.723, 8.043], [0.017, 5.513, 9.86], [-4.77, 2.706, 9.87], [-3.145, 5.459, 9.894], [-1.554, 8.14, 9.906], [1.589, 2.739, 9.898], [3.144, 5.423, 9.964], [-1.555, 2.736, 9.939], [-3.189, 3.619, 10.387], [-6.317, 3.649, 10.446], [0.038, 3.702, 10.446], [-1.569, 6.331, 10.47], [-1.553, 0.884, 10.498], [1.589, 6.368, 10.524], [3.154, 3.608, 10.506], [1.301, 1.281, 12.3], [3.235, 2.916, 12.294], [-3.408, 3.444, 12.326], [-1.743, 6.026, 12.349], [1.966, 6.647, 12.375], [-0.086, 4.169, 12.372], [-1.206, 0.972, 12.441], [-1.539, 2.898, 12.553], [-0.036, 7.509, 13.572], [3.112, 4.05, 14.295], [-3.161, 4.919, 14.358], [-5.494, 4.427, 14.413], [-2.357, 7.169, 14.454], [3.845, 6.249, 14.562], [0.785, 3.459, 14.551], [-1.597, 3.032, 14.534], [1.485, 5.78, 14.582], [0.084, 1.214, 14.554], [-4.028, 2.532, 14.571], [-0.847, 5.35, 14.545], [0.508, 4.849, 16.678], [-4.201, 3.979, 16.618], [5.229, 5.763, 16.645], [-1.856, 4.424, 16.611], [-6.524, 3.486, 16.57], [2.863, 5.308, 16.636], [-0.27, 2.577, 16.64], [1.283, 7.132, 16.642], [-3.422, 6.242, 16.546], [2.108, 3.05, 16.586], [-2.643, 2.144, 16.66], [-1.042, 6.705, 16.562], [-0.564, 3.926, 18.764], [-5.273, 3.027, 18.756], [4.159, 4.839, 18.745], [-2.858, 3.498, 18.759], [-1.276, 8.036, 18.74], [1.863, 4.386, 18.759], [-1.328, 1.722, 18.765], [0.241, 6.264, 18.761], [-4.46, 5.355, 18.742], [1.054, 2.122, 18.709], [2.596, 6.681, 18.735], [-2.095, 5.789, 18.694], [-0.272, 2.595, 20.884], [1.291, 7.138, 20.893], [-3.412, 6.224, 20.864], [0.51, 4.863, 20.861], [-4.202, 3.955, 20.877], [5.24, 5.773, 20.852], [-1.846, 4.404, 20.881], [-6.555, 3.501, 20.897], [2.876, 5.315, 20.868], [2.095, 3.047, 20.876], [-2.626, 2.144, 20.884], [-1.053, 6.688, 20.875]]}, "structure_relaxed_in_r2scan": {"lattice_angstrom": [[6.291, 5.448, 0.0], [-7.864, 2.724, 0.0], [0.624, 2.856, 38.103]], "species": ["Ni", "Ni", "Ni", "Ni", "Ni", "Ni", "Ti", "Ni", "Ni", "Ni", "Ti", "Ti", "Ga", "Ti", "Ni", "Ni", "Ni", "Ni", "Ni", "Ni", "Ga", "Ni", "Ni", "Ti", "Al", "Ti", "Al", "N", "Al", "Al", "Al", "Al", "N", "N", "N", "N", "N", "N", "Ga", "Ga", "Ga", "Ga", "Ga", "Ga", "Ga", "N", "N", "N", "N", "N", "N", "N", "Al", "Al", "Al", "Al", "Al", "Al", "Al", "N", "N", "N", "N", "N", "N", "N", "Ga", "Ga", "Ga", "Ga", "Ga", "Ga", "Ga", "N", "N", "N", "N", "N", "N", "N", "Al", "Al", "Al", "Al", "Al", "Al", "Al", "N", "N", "N", "N", "N", "N", "N", "Ga", "Ga", "Ga", "Ga", "Ga", "Ga", "Ga", "N", "N", "N", "N", "N", "N", "N", "Al", "Al", "Al", "Al", "Al", "Al", "Al", "N", "N", "N", "N", "N", "N", "N", "Ga", "Ga", "Ga", "Ga", "Ga", "Ga", "Ga", "N", "N", "N", "N", "N", "N", "N", "Al", "Al", "Al", "Al", "Al", "Al", "Al", "N", "N", "N", "N", "N", "N", "N", "Ni", "Ni", "Ti", "Ni", "Ni", "Ti", "Ti", "N", "Ti", "Ti", "Ni", "Ni", "Ni", "Ni", "Ni", "Ti", "Ni", "Ni", "Ni", "Ni", "Ti", "Ti", "Ti", "Ni", "Ni", "Ni", "Ni", "Ni", "Ni", "Ni", "Ni", "Ni", "Ni", "Ni", "Ni", "Ni", "Ni", "Ni", "Ni", "Ni", "Ni", "Ti", "Ti", "Ti", "Ni", "Ni", "Ni", "Ti", "Ti", "Ti", "Ni", "Ni", "Ni", "Ni", "Ni", "Ni"], "cartesian_positions_angstrom": [[3.25, 3.378, -15.205], [-2.981, 4.219, -15.198], [-2.166, 6.578, -15.18], [-1.465, 2.471, -15.147], [0.957, 2.938, -15.15], [0.166, 0.608, -15.135], [-5.331, 3.827, -15.118], [1.729, 5.143, -15.135], [-3.759, 2.018, -15.107], [0.128, 7.014, -15.102], [4.075, 5.643, -14.972], [-0.628, 4.735, -14.956], [-3.261, 5.604, -13.296], [-0.201, 2.062, -13.168], [3.052, 4.642, -12.908], [2.211, 2.448, -12.973], [-4.066, 3.324, -12.861], [0.688, 4.244, -12.855], [-2.484, 1.553, -12.829], [-0.901, 6.081, -12.85], [-6.425, 2.879, -12.817], [-1.754, 3.814, -12.81], [5.43, 5.159, -12.843], [1.54, 6.432, -13.064], [3.19, 5.496, -10.615], [-3.133, 5.439, -10.616], [-0.0, 5.379, -10.604], [1.566, 6.355, -9.985], [1.568, 2.75, -10.59], [-4.715, 2.747, -10.523], [-1.607, 2.732, -10.541], [6.258, 5.452, -10.489], [3.162, 3.65, -9.912], [-6.301, 3.639, -9.917], [-0.008, 3.604, -9.892], [-1.568, 6.337, -9.882], [-1.576, 0.93, -9.866], [-3.159, 3.654, -9.837], [0.002, 3.622, -7.95], [-6.295, 3.636, -7.958], [3.15, 3.637, -7.936], [-1.58, 0.917, -7.929], [-1.572, 6.347, -7.91], [-3.147, 3.642, -7.883], [1.569, 6.351, -7.991], [-4.726, 2.712, -7.289], [0.009, 5.445, -7.288], [3.132, 5.452, -7.286], [-0.0, -0.001, -7.278], [1.58, 2.723, -7.28], [-3.15, 5.459, -7.251], [-1.572, 2.73, -7.258], [-4.724, 2.718, -5.388], [-3.148, 5.453, -5.364], [-1.571, 2.725, -5.372], [0.005, 5.447, -5.388], [0.001, 0.001, -5.383], [1.574, 2.724, -5.385], [3.14, 5.45, -5.388], [-6.291, 3.632, -4.81], [3.142, 3.636, -4.806], [-3.15, 3.631, -4.809], [-1.568, 6.356, -4.809], [-1.574, 0.906, -4.81], [0.003, 3.633, -4.808], [1.572, 6.356, -4.808], [-6.291, 3.632, -2.846], [3.145, 3.632, -2.846], [-3.145, 3.632, -2.846], [-1.573, 6.356, -2.846], [-1.573, 0.908, -2.846], [0.0, 3.632, -2.846], [1.573, 6.356, -2.846], [-4.718, 2.724, -2.178], [-3.145, 5.448, -2.178], [-1.573, 2.724, -2.178], [0.0, 5.448, -2.178], [0.0, 0.0, -2.178], [1.573, 2.724, -2.178], [3.145, 5.448, -2.178], [-4.718, 2.724, -0.286], [-3.145, 5.448, -0.286], [-1.573, 2.724, -0.286], [0.0, 5.448, -0.286], [0.0, 0.0, -0.286], [1.573, 2.724, -0.286], [3.145, 5.448, -0.286], [-6.291, 3.632, 0.286], [3.145, 3.632, 0.286], [-3.145, 3.632, 0.286], [-1.573, 6.356, 0.286], [-1.573, 0.908, 0.286], [0.0, 3.632, 0.286], [1.573, 6.356, 0.286], [-6.291, 3.632, 2.252], [3.145, 3.632, 2.252], [-3.145, 3.632, 2.252], [-1.573, 6.356, 2.252], [-1.573, 0.908, 2.252], [0.0, 3.632, 2.252], [1.573, 6.356, 2.252], [-4.718, 2.724, 2.919], [-3.145, 5.448, 2.919], [-1.573, 2.724, 2.919], [0.0, 5.448, 2.919], [0.0, 0.0, 2.919], [1.573, 2.724, 2.919], [3.145, 5.448, 2.919], [-4.718, 2.728, 4.819], [-3.147, 5.448, 4.818], [-1.575, 2.726, 4.819], [0.0, 5.449, 4.816], [-0.003, 0.004, 4.817], [1.57, 2.729, 4.817], [3.148, 5.45, 4.814], [-6.294, 3.636, 5.378], [3.145, 3.637, 5.382], [-3.144, 3.633, 5.39], [-1.574, 6.359, 5.374], [-1.576, 0.912, 5.394], [-0.004, 3.634, 5.385], [1.578, 6.356, 5.376], [1.588, 6.357, 7.338], [-1.578, 6.362, 7.335], [-6.303, 3.644, 7.343], [3.144, 3.643, 7.35], [-0.005, 3.637, 7.355], [-1.58, 0.914, 7.37], [-3.144, 3.633, 7.365], [0.007, 5.466, 7.976], [-4.734, 2.725, 7.98], [-3.148, 5.455, 7.995], [1.571, 2.737, 7.999], [-1.578, 8.17, 8.0], [3.145, 5.449, 8.044], [-1.568, 2.727, 8.04], [0.014, 5.52, 9.858], [-4.773, 2.718, 9.869], [-3.154, 5.465, 9.898], [-1.558, 8.15, 9.9], [1.58, 2.755, 9.903], [3.146, 5.43, 9.968], [-1.564, 2.744, 9.957], [-3.197, 3.627, 10.392], [-6.324, 3.662, 10.413], [0.03, 3.716, 10.448], [-1.575, 6.339, 10.434], [-1.549, 0.888, 10.503], [1.589, 6.378, 10.484], [3.147, 3.617, 10.502], [1.296, 1.238, 12.279], [3.221, 2.923, 12.298], [-3.436, 3.495, 12.341], [-1.652, 6.066, 12.32], [1.872, 6.705, 12.342], [-0.11, 4.165, 12.386], [-1.182, 0.978, 12.451], [-1.559, 2.894, 12.535], [-0.028, 7.507, 13.601], [3.122, 4.008, 14.373], [-3.142, 4.899, 14.392], [-5.48, 4.396, 14.396], [-2.354, 7.139, 14.433], [3.865, 6.222, 14.544], [0.796, 3.425, 14.525], [-1.598, 3.016, 14.53], [1.52, 5.746, 14.54], [0.083, 1.204, 14.553], [-3.996, 2.501, 14.556], [-0.832, 5.33, 14.538], [0.514, 4.836, 16.635], [-4.196, 3.954, 16.585], [5.24, 5.757, 16.608], [-1.85, 4.412, 16.622], [-6.521, 3.481, 16.559], [2.866, 5.3, 16.628], [-0.272, 2.575, 16.654], [1.283, 7.117, 16.612], [-3.416, 6.232, 16.552], [2.111, 3.036, 16.593], [-2.633, 2.134, 16.665], [-1.036, 6.698, 16.551], [-0.56, 3.923, 18.754], [-5.271, 3.022, 18.742], [4.158, 4.838, 18.719], [-2.854, 3.495, 18.749], [-1.275, 8.029, 18.719], [1.861, 4.381, 18.744], [-1.326, 1.717, 18.75], [0.245, 6.255, 18.744], [-4.458, 5.35, 18.725], [1.056, 2.12, 18.706], [2.594, 6.682, 18.722], [-2.092, 5.785, 18.69], [-0.277, 2.593, 20.878], [1.294, 7.132, 20.876], [-3.418, 6.221, 20.84], [0.514, 4.856, 20.833], [-4.199, 3.948, 20.843], [5.24, 5.765, 20.797], [-1.845, 4.407, 20.872], [-6.555, 3.493, 20.878], [2.875, 5.311, 20.848], [2.093, 3.039, 20.868], [-2.621, 2.146, 20.865], [-1.044, 6.683, 20.861]]}}], "notes_on_the_results": {"notes": ["in its cell the two crystals have mixed, so the interface isn't abrupt: the barrier there is that of the mixed layer found, and not of the contact's own crystal and face, and the interface energy includes the heat of that reaction, as far as this thin cell and short search let it go", "the search could add or remove atoms at the chemical potentials given, as if from a reservoir, and the interface energy includes what that gained; had the two crystals been their only source, with pure elements left over or the alloy's proportions shifted, the same cells would give 1.99 J/m², or less if those elements reacted in turn"]}, "run_times": ["structure search with the learned potential PET-MAD (206 atoms): 1,428 s on 16 vCPUs (AMD EPYC).", "r²SCAN relaxation in our DFT code (206 atoms): 355 s on 16 vCPUs (AMD EPYC).", "r²SCAN single point in our DFT code (206 atoms): 2,241 s on 16 vCPUs (AMD EPYC)."]}